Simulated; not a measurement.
{"formula": "Sn3SbF9", "space_group": "Pbcm", "property": "relaxed structure and formation energy", "method": {"name": "r²SCAN", "program": "our DFT code", "known_error": "On oxides and halides in our tests, it missed measured formation enthalpies by 0.07 eV per atom and volumes by 1% on average. Its competing phases and elements may have used any of our builds. Put on one zero, their energies agreed within 0.13 meV per atom in nine of ten, but about one magnetic run in fifty ended in another state."}, "notes": ["A learned potential took the relaxation's first steps, and DFT finished it. No distortion of lower symmetry was looked for, except any that an order of spins or orbitals brings, so the crystal may be unstable against one.", "The values with spin–orbit coupling rest on a further run, with no atom moved. All the others leave it out. In our tests on six compounds, our DFT code and VASP differed by 0.01 eV per atom on average in the coupling's effect on the formation energy.", "The hull is built from a list of measured and predicted phases of these elements, in the same method. Most of those were relaxed by a learned potential and then loosely by DFT, which in a few left the potential's cell as it was.", "A label such as Sn1 counts that element's sites, in the structure's order.", "Our list of phases has no other structure of this formula, so none was compared.", "The gap of a halide in r²SCAN is typically 25 to 35% too narrow, by our tests."], "structure": {"cell": {"a": 4.699, "b": 9.237, "c": 20.9}, "sites": [["Sn", "4c", 0.056, 0.25, 0], ["Sn", "8e", 0.4845, 0.5138, 0.1206], ["Sb", "4d", 0.0644, 0.7465, 0.25], ["F", "4d", 0.173, 0.4184, 0.25], ["F", "8e", 0.1979, 0.0432, 0.0519], ["F", "8e", 0.2154, 0.172, 0.1854], ["F", "8e", 0.2276, 0.6305, 0.6597], ["F", "8e", 0.3847, 0.1781, 0.5605]], "relaxed_in": "r²SCAN", "before_relaxation": {"source": "a calculated one from the Materials Project", "space_group": "Pbcm", "cell": {"a": 4.627, "b": 9.159, "c": 20.839}, "sites": [["Sn", "4c", 0.044, 0.25, 0], ["Sn", "8e", 0.4789, 0.5169, 0.1209], ["Sb", "4d", 0.068, 0.7482, 0.25], ["F", "4d", 0.1779, 0.4208, 0.25], ["F", "8e", 0.1909, 0.0414, 0.0523], ["F", "8e", 0.2204, 0.1733, 0.1854], ["F", "8e", 0.227, 0.6305, 0.6609], ["F", "8e", 0.3829, 0.179, 0.5608]]}}, "values": {"formation_energy_eV_per_atom": -2.431, "energy_above_hull_meV_per_atom": 2, "cohesive_energy_eV_per_atom": 3.99, "band_gap_eV": 3.9, "gap_is_direct": true, "least_direct_gap_eV": 3.9, "density_g_per_cm3": 4.75, "volume_Å3_per_atom": 17.45, "magnetic_order": "none", "formation_energy_with_spin_orbit_eV_per_atom": -2.42, "band_gap_with_spin_orbit_eV": 3.88, "least_direct_gap_with_spin_orbit_eV": 3.88, "dimensions_of_bonding": 3, "is_polar": false, "nearest_neighbours_Å": {"Sb–F": 1.94, "Sn–F": 2.07}, "neighbours": {"Sn1 and Sn2": "4 F at 2.07 to 2.44 Å [SnF₄, all to one side, with angles of 76 to 156°]", "Sb": "5 F (1 at 1.94, 2 at 2.01 and 2 at 2.33 Å)", "F1": "1 Sb at 1.94 Å", "F2 and F5": "2 Sn at 2.09 to 2.30 Å (130 to 138° apart)", "F3": "1 Sb at 2.01 Å and 1 Sn at 2.44 Å (Sb–F–Sn 163°)", "F4": "1 Sn at 2.07 Å and 1 Sb at 2.33 Å (Sn–F–Sb 148°)"}, "shortest_distances_of_other_pairs_Å": {"Sn–Sn": 3.97, "Sn–Sb": 3.98}, "lowest_mixture_of_other_formulas": [{"formula": "Sn3F8", "space_group": "P2_1/c", "share_of_atoms": 0.725, "formation_energy_eV_per_atom": -2.574, "structure_is_from": "the Materials Project"}, {"formula": "SnSbF5", "space_group": "Pbcm", "share_of_atoms": 0.231, "formation_energy_eV_per_atom": -2.454, "structure_is_by_analogy": true}, {"formula": "Sb", "share_of_atoms": 0.044}], "energy_above_that_mixture_meV_per_atom": 2}, "notes_on_the_results": {"notes": ["Through its 4 F, Sn1 shares corners with 4 Sn (Sn–F–Sn 130 to 138°). Through its 4 F, Sn2 shares corners with 2 Sn (Sn–F–Sn 130 to 138°) and 2 Sb. Through its 5 F, Sb shares corners with 4 Sn.", "The formation energy is relative to grey Sn, rhombohedral Sb and F₂ molecules.", "The relaxed crystal is itself among the listed phases, one from the Materials Project, and the Materials Project or the COD lists a sample in its space group.", "No moments survive from a start with parallel spins.", "The band gap is direct, at Γ."]}, "run_times": {"relaxation_and_ground_state": ["The learned potential PET-MAD, first guess at the structure, which DFT may not use (52 atoms): 16 s on 4 vCPUs (Intel Xeon).", "Our DFT code, r²SCAN single point (52 atoms, 12 k-points, spin-polarised): 29 s on 16 vCPUs (AMD EPYC).", "Our DFT code, r²SCAN single point (52 atoms, 15 k-points): 31 s on 4 vCPUs (AMD EPYC).", "Our DFT code, r²SCAN relaxation, 3 runs (52 atoms): from 24 s (12 k-points, 5 steps) to 26 s (12 k-points, 9 steps) on 16 vCPUs (AMD EPYC), summing to 74 s.", "Our DFT code, r²SCAN single point with band energies, 2 runs (52 atoms, 12 k-points): 16 s (bands at 4 k-points) and 34 s (bands at 39 k-points) on 16 vCPUs (AMD EPYC).", "Our DFT code, r²SCAN+SOC single point with band energies (52 atoms, 15 k-points, bands at 11 k-points): 66 s on 16 vCPUs (AMD EPYC).", "Together these used 62 vCPU-minutes."]}}